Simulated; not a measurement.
{"formula": "Al", "space_group": "Pm-3n", "property": "plasma frequency and Fermi velocity", "method": {"name": "r²SCAN", "program": "The DFT code and BoltzTraP2 26.3.1", "known_error": "In our tests on 28 metals, its plasma frequencies missed the measured ones by 13% in the median and were mostly too high, most of all in the magnets Fe and FeSn, at 1.7 and 2.6 times the measured."}, "notes": ["BoltzTraP2 interpolated the bands from 168 irreducible k-points. The sums over the Fermi surface are at 300 K, without spin–orbit coupling. The plasma frequency is Drude's, unscreened. All electrons are taken to have one mean free path λ, which isn't calculated. Correlations that make electrons heavier are left out."], "caution": "The crystal's structure or ground state is in some doubt; see the notes after the results.", "values": {"plasma_frequency_eV": 9.94, "rms_fermi_velocity_1e5_m_per_s": 12.5, "resistivity_times_mean_free_path_1e-16_ohm_m2": 6.7}, "measured": ["Measured on Al (Fm-3m): plasma energy 14.8 eV.", "Measured on Al (Fm-3m): plasma energy 12.5 eV (298 K, intraband Drude strength, optical).", "Measured on Al (Fm-3m): plasma energy 12.5 eV (by fitting optical data).", "Measured on Al (Fm-3m): product of resistivity and mean free path 7.6 10⁻¹⁶ Ω m² (single crystal, by Fuchs' model, residual resistivity against thickness)."], "structure": {"cell": {"a": 5.073}, "sites": [["Al", "2a", 0, 0, 0], ["Al", "6c", 0.25, 0, 0.5]], "relaxed_in": "r²SCAN", "starting_structure": "a calculated one from the Open Quantum Materials Database"}, "ground_state": {"method": "r²SCAN", "program": "dft", "energy_above_hull_meV_per_atom": 93, "magnetic_order": "none"}, "notes_on_the_results": {"notes": ["On their own k-mesh, these sums have 0.40 states per eV and atom at the Fermi level.", "The remaining notes are on the crystal's structure and ground state.", "Another structure of this formula, a measured one (COD 9012002) in space group Fm-3m, lies 92 meV per atom below the crystal."]}, "run_times": {"this_property": ["r²SCAN single point with band energies, 3 runs (8 atoms, 500 k-points): from 8 s (bands at 168 k-points) to 11 s (bands at 70 k-points) on 4 vCPUs (Intel Xeon), summing to 29 s.", "r²SCAN single point with band energies, 2 runs (8 atoms, 500 k-points, bands at 320 k-points): 5 to 7 s each on 16 vCPUs.", "BoltzTraP2, band interpolation and Boltzmann transport, 3 runs (8 atoms, 7 bands): from 16 s (168 irreducible k-points) to 23 s (35 irreducible k-points) on 4 vCPUs (AMD EPYC), summing to 58 s.", "Together these used 9.0 vCPU-minutes."]}}